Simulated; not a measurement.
{"formula": "Co2Ni6Pt", "space_group": "C2/m", "property": "relaxed structure and formation energy", "method": {"name": "r²SCAN", "program": "dft", "known_error": "On magnetic metals in our tests, it missed measured formation enthalpies by 0.08 eV per atom and volumes by 2% on average. Its competing phases and elements may have used any of our builds. Put on one zero, their energies agreed within 0.13 meV per atom in nine of ten, but about one magnetic run in fifty ended in another state."}, "notes": ["A learned potential took the relaxation's first steps, and DFT finished it. No distortion of lower symmetry was looked for, except any that an order of spins or orbitals brings, so the crystal may be unstable against one.", "The values with spin–orbit coupling rest on a further run, with no atom moved and the spins started along c. All the others leave it out.", "The hull is built from a list of measured and predicted phases of these elements, in the same method. Most of those were relaxed by a learned potential and then loosely by DFT, which in a few left the potential's cell as it was.", "In our tests the cohesive energies of 22 transition metals missed by 0.4 eV per atom on average, and a compound carries its elements' errors in proportion.", "The states at the Fermi level are averaged over about 0.1 eV.", "A label such as Ni1 counts that element's sites, in the structure's order.", "The formation energy is relative to ferromagnetic fcc Co (lower in r²SCAN than its usual form), ferromagnetic fcc Ni and fcc Pt.", "Our list of phases has no other structure of this formula, so none was compared.", "r²SCAN puts the magnetic metals Cr, Fe and Co too low in energy beside many of their compounds, so one that has been made can seem unstable, most of all where that element is among its competing phases. In our tests, the formation energies of CoSb, Co₂P, Zr₂Co, HfCo₂, FeGe, FeSi and Cr₃Si lay about 0.1 to 0.2 eV per atom above measured ones, but those of Pt's alloys with Cr or Fe (CrPt₃, FePt, FePt₃ and Fe₃Pt) lay about as far below.", "r²SCAN can give a metal moments that are too large, or that the real one lacks, and can choose the wrong order."], "structure": {"cell": {"a": 7.983, "b": 3.515, "c": 7.57, "beta": 108.65}, "sites": [["Co", "4i", 0.3252, 0, 0.766], ["Ni", "4i", 0.0007, 0, 0.3389], ["Ni", "4i", 0.3329, 0, 0.4479], ["Ni", "4i", 0.3336, 0, 0.1197], ["Pt", "2a", 0, 0, 0]], "relaxed_in": "r²SCAN", "before_relaxation": {"source": "a calculated one from the Alexandria database", "space_group": "C2/m", "cell": {"a": 8.026, "b": 3.571, "c": 7.621, "beta": 108.53}, "sites": [["Co", "4i", 0.3257, 0, 0.7659], ["Ni", "4i", 0.0012, 0, 0.3383], ["Ni", "4i", 0.3334, 0, 0.4477], ["Ni", "4i", 0.3344, 0, 0.1194], ["Pt", "2a", 0, 0, 0]]}}, "values": {"formation_energy_eV_per_atom": -0.023, "energy_above_hull_meV_per_atom": 29, "cohesive_energy_eV_per_atom": 4.81, "band_gap_eV": 0.0, "states_at_fermi_level_per_eV_per_atom": 0.92, "unenhanced_sommerfeld_coefficient_mJ_per_K2_per_mol_of_atoms": 2.16, "density_g_per_cm3": 10.97, "volume_Å3_per_atom": 11.18, "magnetic_order": "ferromagnetic", "kind_of_order_is_decided_in_this_method": true, "net_moment_μB_per_formula_unit": 8.61, "formation_energy_with_spin_orbit_eV_per_atom": -0.023, "band_gap_with_spin_orbit_eV": 0.0, "states_at_fermi_level_with_spin_orbit_per_eV_per_atom": 0.94, "dimensions_of_bonding": 3, "is_polar": false, "nearest_neighbours_Å": {"Co–Ni": 2.43, "Ni–Ni": 2.44, "Ni–Pt": 2.52}, "neighbours": {"Co": "10 Ni at 2.43 to 2.66 Å and 2 Pt at 2.57 Å [cuboctahedron]", "Ni1": "8 Ni at 2.44 to 2.51 Å, 3 Co (1 at 2.47 and 2 at 2.52 Å) and 1 Pt at 2.56 Å [cuboctahedron]", "Ni2": "3 Co (1 at 2.43 and 2 at 2.45 Å) and 9 Ni at 2.47 to 2.53 Å [cuboctahedron]", "Ni3": "4 Co (2 at 2.48, 1 at 2.58 and 1 at 2.66 Å), 5 Ni (3 at 2.49 and 2 at 2.57 Å) and 3 Pt (1 at 2.52 and 2 at 2.54 Å) [cuboctahedron]", "Pt": "8 Ni (2 at 2.52, 4 at 2.54 and 2 at 2.56 Å) and 4 Co at 2.57 Å [cuboctahedron]"}, "shortest_distances_of_other_pairs_Å": {"Co–Co": 3.52, "Pt–Pt": 3.52}, "lowest_mixture_of_other_formulas": [{"formula": "CoNi8", "space_group": "I4/mmm", "share_of_atoms": 0.556, "formation_energy_eV_per_atom": -0.007, "structure_is_from": "Alexandria"}, {"formula": "Co2NiPt", "space_group": "Cmcm", "share_of_atoms": 0.321, "formation_energy_eV_per_atom": -0.117, "structure_is_from": "our own calculations"}, {"formula": "Ni3Pt", "space_group": "Pm-3m", "share_of_atoms": 0.123, "formation_energy_eV_per_atom": -0.09, "structure_is_from": "the Materials Project"}], "energy_above_that_mixture_meV_per_atom": 29}, "run_times": {"relaxation_and_ground_state": ["The learned potential PET-OMat, first guess at the structure, which DFT may not use (9 atoms): 14 s on 4 vCPUs (AMD EPYC).", "r²SCAN single point, 18 runs (9 atoms): from 21 s (320 k-points, light settings) to 3.0 min (320 k-points, spin-polarised, light settings) on 4 vCPUs (Intel Xeon), summing to 21 min.", "r²SCAN single point, 24 runs (spin-polarised): from 8 s (18 atoms, 160 k-points, light settings) to 2.1 min (18 atoms, 192 k-points, light settings) on 16 vCPUs, summing to 13 min.", "r²SCAN relaxation, 3 runs (spin-polarised, 6 steps): from 12 s (9 atoms, 384 k-points) to 4.8 min (18 atoms, 200 k-points) on 16 vCPUs, summing to 7.2 min.", "r²SCAN single point, 2 runs (18 atoms, spin-polarised, light settings): 25 s (160 k-points) and 4.0 min (200 k-points) on 16 vCPUs.", "r²SCAN single point, 3 runs (18 atoms, spin-polarised, light settings): from 8.6 min to 12 min (both of those: 200 k-points) on 32 vCPUs (Intel Xeon), summing to 32 min.", "r²SCAN single point, with its SCF unconverged, 2 runs (18 atoms, spin-polarised, light settings): 5.5 min (192 k-points) and 8.2 min (200 k-points) on 16 vCPUs (Intel Xeon).", "r²SCAN single point with band energies, 2 runs (9 atoms, 980 k-points, bands at 307 k-points, spin-polarised): 22 to 27 s each on 16 vCPUs (AMD EPYC).", "r²SCAN single point with density of states (9 atoms, 192 k-points, 1,536-point k-mesh for the density of states, spin-polarised): 31 s on 16 vCPUs (Intel Xeon).", "r²SCAN+SOC single point with density of states (9 atoms, 192 k-points, 1,536-point k-mesh for the density of states): 1.8 min on 16 vCPUs (Intel Xeon).", "Together these used 29 vCPU-hours."]}}